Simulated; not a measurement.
{"formula": "Ti5Nb2Pt", "space_group": "I4/mmm", "property": "relaxed structure and formation energy", "method": {"name": "r²SCAN", "program": "dft", "known_error": "On alloys and other crystals with few anions or none in our tests, it missed measured formation enthalpies by 0.05 eV per atom and volumes by 1.5% on average. Its competing phases and elements may have used any of our builds. Put on one zero, their energies agreed within 0.13 meV per atom in nine of ten, but about one magnetic run in fifty ended in another state."}, "notes": ["A learned potential took the relaxation's first steps, and DFT finished it. No distortion of lower symmetry was looked for, except any that an order of spins or orbitals brings, so the crystal may be unstable against one.", "The values with spin–orbit coupling rest on a further run, with no atom moved and the spins started along c. All the others leave it out.", "The hull is built from a list of measured and predicted phases of these elements, in the same method. Most of those were relaxed by a learned potential and then loosely by DFT, which in a few left the potential's cell as it was.", "In our tests the cohesive energies of 22 transition metals missed by 0.4 eV per atom on average, and a compound carries its elements' errors in proportion.", "The states at the Fermi level are averaged over about 0.1 eV.", "A label such as Ti1 counts that element's sites, in the structure's order.", "The formation energy is relative to ω-Ti (lower in r²SCAN than its usual form), bcc Nb and fcc Pt.", "Our list of phases has no other structure of this formula, so none was compared.", "r²SCAN can give a metal moments that are too large, or that the real one lacks, and can choose the wrong order."], "caution": "Some of these results are doubtful; see the notes after them.", "structure": {"cell": {"a": 6.448, "c": 6.399}, "sites": [["Ti", "2a", 0, 0, 0], ["Ti", "8f", 0.25, 0.25, 0.25], ["Nb", "4c", 0, 0.5, 0], ["Pt", "2b", 0, 0, 0.5]], "relaxed_in": "r²SCAN", "before_relaxation": {"source": "a calculated one from the Alexandria database", "space_group": "I4/mmm", "cell": {"a": 6.457, "c": 6.412}, "sites": [["Ti", "2a", 0, 0, 0], ["Ti", "8f", 0.25, 0.25, 0.25], ["Nb", "4c", 0, 0.5, 0], ["Pt", "2b", 0, 0, 0.5]]}}, "values": {"formation_energy_eV_per_atom": -0.263, "energy_above_hull_meV_per_atom": 84, "cohesive_energy_eV_per_atom": 5.51, "band_gap_eV": 0.0, "states_at_fermi_level_per_eV_per_atom": 1.26, "unenhanced_sommerfeld_coefficient_mJ_per_K2_per_mol_of_atoms": 2.96, "density_g_per_cm3": 7.74, "volume_Å3_per_atom": 16.63, "magnetic_order": "antiferromagnetic", "kind_of_order_is_decided_in_this_method": true, "net_moment_μB_per_formula_unit": 0.0, "formation_energy_with_spin_orbit_eV_per_atom": -0.265, "band_gap_with_spin_orbit_eV": 0.0, "states_at_fermi_level_with_spin_orbit_per_eV_per_atom": 1.26, "dimensions_of_bonding": 3, "is_polar": false, "nearest_neighbours_Å": {"Ti–Nb": 2.79, "Ti–Pt": 2.79, "Ti–Ti": 2.79}, "neighbours": {"Ti1": "8 Ti at 2.79 Å, 2 Pt at 3.20 Å and 4 Nb at 3.22 Å", "Ti2": "8 Ti (2 at 2.79, 2 at 3.20 and 4 at 3.22 Å), 4 Nb at 2.79 Å and 2 Pt at 2.79 Å", "Nb": "10 Ti (8 at 2.79 and 2 at 3.22 Å), 2 Nb at 3.20 Å and 2 Pt at 3.22 Å", "Pt": "10 Ti (8 at 2.79 and 2 at 3.20 Å) and 4 Nb at 3.22 Å"}, "lowest_mixture_of_other_formulas": [{"formula": "Ti3Pt", "space_group": "Pm-3n", "share_of_atoms": 0.5, "formation_energy_eV_per_atom": -0.694, "structure_is_from": "the Materials Project"}, {"formula": "Nb", "share_of_atoms": 0.25}, {"formula": "Ti", "share_of_atoms": 0.25}], "energy_above_that_mixture_meV_per_atom": 84}, "notes_on_the_results": {"notes": ["In its magnetic order, a distortion shifts atoms by up to 0.01 Å, which is averaged out in the structure that is given."]}, "run_times": {"relaxation_and_ground_state": ["The learned potential PET-MAD, first guess at the structure, which DFT may not use (8 atoms): 10 s on 4 vCPUs (Intel Xeon).", "r²SCAN single point, 7 runs (8 atoms): from 9 s (7×7×7 k-mesh, light settings) to 37 s (768 k-points, spin-polarised) on 4 vCPUs (Intel Xeon), summing to 2.5 min.", "r²SCAN single point, 8 runs (spin-polarised): from 9 s (16 atoms, 180 k-points, light settings) to 1.9 min (32 atoms, 192 k-points) on 16 vCPUs, summing to 5.0 min.", "r²SCAN relaxation, 3 runs (spin-polarised): from 25 s (8 atoms, 256 k-points, 4 steps) to 67 s (16 atoms, 128 k-points, 5 steps) on 16 vCPUs (Intel Xeon), summing to 2.5 min.", "r²SCAN single point with band energies (32 atoms, 192 k-points, bands at 63 k-points, spin-polarised): 65 s on 16 vCPUs (AMD EPYC).", "r²SCAN single point with density of states (32 atoms, 75 k-points, 600-point k-mesh for the density of states, spin-polarised): 71 s on 16 vCPUs (Intel Xeon).", "r²SCAN+SOC single point with density of states (32 atoms, 75 k-points, 600-point k-mesh for the density of states): 2.5 min on 16 vCPUs (AMD EPYC).", "Together these used 3.4 vCPU-hours."]}}